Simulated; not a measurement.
{"formula": "Sr2FeScO5", "space_group": "Cmc2_1", "property": "phonon spectrum", "method": {"name": "harmonic phonons by finite displacements in r²SCAN+U", "program": "The DFT code for the forces and phonopy 4.13 for the dynamical matrices, with our own scripts for the force constants, their interpolation and the sums", "known_error": "In our tests of r²SCAN on magnetic insulators, mostly with a U, the highest optical frequency at Γ, without any longitudinal shift, was typically 1% from the measured one and at worst 35% (17 crystals), and the entropy, which lacks the spins' part, up to 22% too low (4). Those tests had phonopy's usual interpolation, and not this one, which hasn't been tested against measurement. It's least sure for the softest sound waves, which it can make too stiff or too soft, and so for the displacements, above all in layers, chains or molecules."}, "notes": ["The force constants are from frozen waves at 8 distinct wavevectors, on a superlattice that is at least 6 Å across.", "Its magnetic state has less symmetry than its space group, as has any distortion that comes with it, which can split modes, and where it makes two kinds of one named point, the softer is listed.", "The LO–TO splitting is from Born charges and ε∞ found by perturbation theory with PBEsol+U, on the crystal as relaxed in PBEsol+U, with a U of 3.5 eV on Fe, so the longitudinal modes and the highest frequency are less sure than the rest.", "The optical frequencies at Γ are without the shift of the longitudinal modes.", "On a superlattice under 10 Å across the displacements may be off by 5% or more, since it has few of the long waves on which they rest.", "The sums over the modes are given whether or not the crystal survives to each temperature, and leave out anharmonicity, thermal expansion and the spins' part.", "An instability between the calculated wavevectors could be missed, as could a weak one to a uniform strain.", "The Debye temperature is that of a Debye spectrum with the same mean frequency, and can lie far from the usual one, which rests on the sound waves.", "Wavevectors q are in the reciprocal axes of the conventional cell. After ≡ comes the shortest equivalent one.", "The remaining notes are on the crystal's structure and ground state.", "In our tests on oxides, the gap in r²SCAN with a U missed measured ones by 0.5 eV on average, and was about as often too wide as too narrow.", "r²SCAN+U can choose the wrong magnetic order, or give one to a crystal that really has none."], "caution": "The crystal's structure or ground state is in some doubt; see the notes after the results.", "values": {"has_imaginary_modes": false, "highest_frequency_cm-1": 681, "optical_frequencies_at_gamma_cm-1": [74, 82, 93, 115, 117, 120, 120, 123, 123, 140, 145, 152, 168, 170, 171, 178, 209, 224, 231, 235, 238, 253, 255, 266, 266, 267, 269, 300, 302, 320, 323, 332, 337, 342, 348, 355, 364, 391, 435, 466, 471, 488, 505, 511, 549, 578, 597, 597, 603, 623, 659], "highest_longitudinal_frequency_at_gamma_cm-1": 670, "frequencies_at_zone_boundary_cm-1": {"q = (0, 0, 1/2)": [51, 51, 54, 54, 86, 86, 105, 105, 108, 108, 123, 123, 155, 155, 164, 164, 168, 168, 205, 205, 224, 224, 244, 244, 263, 263, 265, 265, 275, 275, 302, 302, 322, 322, 337, 337, 340, 340, 364, 364, 444, 444, 466, 466, 508, 508, 540, 540, 597, 597, 605, 605, 657, 657], "q = (1, 0, 0) ≡ (0, 1, 0)": [58, 71, 88, 90, 95, 104, 106, 109, 120, 122, 126, 127, 136, 151, 156, 162, 164, 179, 199, 200, 203, 230, 231, 234, 246, 248, 270, 270, 274, 283, 299, 303, 322, 322, 331, 342, 362, 376, 391, 397, 399, 431, 436, 488, 524, 540, 540, 558, 576, 597, 597, 606, 655, 673], "q = (1, 0, 1/2) ≡ (0, 1, 1/2)": [75, 75, 80, 80, 90, 90, 102, 102, 124, 124, 129, 129, 152, 152, 159, 159, 172, 172, 197, 197, 217, 217, 235, 235, 239, 239, 270, 270, 282, 282, 305, 305, 322, 322, 337, 337, 364, 364, 387, 387, 426, 426, 459, 459, 531, 531, 542, 542, 597, 597, 597, 597, 666, 666], "q = (1/2, 1/2, 0)": [88, 93, 104, 110, 128, 136, 139, 142, 148, 156, 167, 176, 185, 188, 195, 211, 220, 220, 240, 240, 250, 255, 260, 265, 276, 276, 310, 313, 325, 328, 333, 338, 360, 360, 367, 371, 390, 394, 404, 405, 421, 423, 433, 433, 450, 453, 483, 486, 560, 562, 576, 578, 664, 669], "q = (1/2, 1/2, 1/2)": [91, 91, 107, 107, 134, 134, 142, 142, 151, 151, 170, 170, 186, 186, 202, 202, 221, 221, 240, 240, 253, 253, 261, 261, 277, 277, 314, 314, 327, 327, 344, 344, 352, 352, 366, 366, 382, 382, 404, 404, 429, 429, 440, 440, 448, 448, 484, 484, 561, 561, 577, 577, 667, 667]}, "dispersion_cm-1": {"(ζ, 0, 0)": {"ζ = 0": [0, 0, 0, 74, 82, 93, 115, 117, 119, 121, 123, 123, 140, 145, 152, 167, 171, 178, 178, 209, 224, 231, 238, 253, 255, 263, 266, 267, 269, 300, 300, 302, 320, 332, 337, 341, 348, 355, 364, 391, 435, 454, 467, 471, 488, 505, 511, 549, 578, 597, 603, 623, 659, 670], "ζ = 1/2*": [88, 93, 107, 107, 129, 137, 140, 140, 145, 158, 165, 176, 185, 188, 195, 211, 219, 222, 241, 243, 250, 255, 257, 261, 277, 280, 308, 314, 323, 325, 333, 340, 360, 361, 368, 371, 389, 396, 403, 406, 419, 423, 433, 434, 451, 451, 484, 486, 561, 561, 575, 579, 665, 669], "ζ = 1": [58, 71, 88, 90, 95, 104, 106, 109, 120, 122, 126, 127, 136, 151, 156, 162, 164, 179, 199, 200, 203, 230, 231, 234, 246, 248, 270, 270, 274, 283, 299, 303, 322, 322, 331, 342, 362, 376, 391, 397, 399, 431, 436, 488, 524, 540, 540, 558, 576, 597, 597, 606, 655, 673]}, "(0, ζ, 0)": {"ζ = 0": [0, 0, 0, 74, 82, 93, 115, 117, 119, 121, 123, 123, 140, 145, 154, 167, 170, 172, 179, 209, 224, 235, 238, 238, 253, 259, 266, 266, 268, 269, 300, 320, 323, 329, 332, 337, 342, 348, 364, 391, 430, 456, 467, 488, 505, 508, 547, 552, 578, 597, 597, 623, 634, 665], "ζ = 1/2*": [40, 45, 65, 86, 92, 100, 110, 113, 116, 116, 119, 126, 140, 148, 162, 164, 166, 176, 187, 204, 210, 231, 233, 245, 250, 258, 266, 267, 269, 272, 304, 316, 320, 323, 331, 342, 348, 363, 375, 388, 423, 439, 455, 487, 515, 521, 549, 555, 576, 597, 597, 613, 646, 669], "ζ = 1": [58, 71, 88, 90, 95, 104, 106, 109, 120, 122, 126, 127, 136, 151, 156, 162, 164, 179, 199, 200, 203, 230, 231, 234, 246, 248, 270, 270, 274, 283, 299, 303, 322, 322, 331, 342, 362, 376, 391, 397, 399, 431, 436, 488, 524, 540, 540, 558, 576, 597, 597, 606, 655, 673]}, "(0, 0, ζ)": {"ζ = 0": [0, 0, 0, 74, 82, 93, 115, 117, 119, 121, 123, 124, 140, 152, 165, 167, 170, 171, 178, 214, 227, 231, 235, 253, 255, 266, 266, 267, 268, 281, 301, 302, 320, 323, 332, 338, 342, 348, 355, 370, 435, 448, 467, 471, 501, 511, 527, 549, 597, 597, 603, 604, 648, 659], "ζ = 1/4*": [27, 28, 44, 70, 71, 101, 107, 110, 114, 121, 123, 124, 141, 153, 165, 168, 168, 169, 190, 214, 224, 228, 237, 250, 258, 265, 265, 267, 269, 280, 301, 302, 321, 323, 334, 338, 340, 344, 359, 368, 437, 449, 464, 470, 504, 510, 531, 547, 597, 597, 604, 604, 652, 659], "ζ = 1/2": [51, 51, 54, 54, 86, 86, 105, 105, 108, 108, 123, 123, 155, 155, 164, 164, 168, 168, 205, 205, 224, 224, 244, 244, 263, 263, 265, 265, 275, 275, 302, 302, 322, 322, 337, 337, 340, 340, 364, 364, 444, 444, 466, 466, 508, 508, 540, 540, 597, 597, 605, 605, 657, 657]}}, "density_of_states": {"bin_width_cm-1": 40, "percent_of_modes": [0, 2, 8, 12, 9, 7, 11, 6, 11, 7, 6, 4, 4, 2, 6, 1, 4, 0]}, "mean_frequency_cm-1": 308, "mean_frequency_by_element_cm-1": {"Sr": 151, "Fe": 269, "Sc": 266, "O": 387}, "debye_temperature_of_the_mean_frequency_K": 591, "widest_gap_cm-1": 11, "branch_groups": [{"branches": 52, "range_cm-1": [0, 623], "kinetic_energy_percent": {"O": 54, "Sr": 23, "Sc": 11, "Fe": 11}}, {"branches": 2, "range_cm-1": [634, 681], "kinetic_energy_percent": {"O": 91}}], "zero_point_energy_meV_per_atom": 57.3, "vibrational_free_energy_meV_per_atom": {"50 K": 57, "100 K": 56, "200 K": 46, "298 K": 27, "600 K": -66, "1000 K": -247}, "vibrational_entropy_J_per_K_mol_atoms": {"50 K": 1.2, "100 K": 5.1, "200 K": 14.0, "298 K": 21.4, "600 K": 37.0, "1000 K": 49.3}, "isochoric_heat_capacity_J_per_K_mol_atoms": {"50 K": 3.0, "100 K": 8.9, "200 K": 16.7, "298 K": 20.3, "600 K": 23.6, "1000 K": 24.4}, "isochoric_specific_heat_at_298_K_J_per_g_K": 0.514, "mean_on_site_force_constant_N_per_m": {"Sr": 141, "Fe": 322, "Sc": 215, "O": 160}, "rms_displacement_along_one_axis_at_298_K_Å": {"Sr": 0.078, "Fe": 0.07, "Sc": 0.07, "O": 0.082}, "rms_displacement_along_one_axis_at_0_K_Å": {"Sr": 0.039, "Fe": 0.039, "Sc": 0.041, "O": 0.057}, "rms_displacement_by_axis_at_298_K_Å": {"Sr": {"a": 0.07, "b": 0.073, "c": 0.09}, "Fe": {"a": 0.061, "b": 0.072, "c": 0.076}, "Sc": {"a": 0.068, "b": 0.07, "c": 0.071}, "O": {"a": 0.078, "b": 0.079, "c": 0.088}}}, "measured": ["Measured on Sr2ScFeO5 (Ima2): highest zone-centre phonon 697 cm⁻¹ (powder, 295 K, Raman)."], "structure": {"cell": {"a": 3.279, "b": 13.932, "c": 10.551}, "sites": [["Sr", "4a", 0, 0.1182, 0], ["Sr", "4a", 0, 0.135, 0.4235], ["Fe", "4a", 0, 0.4924, 0.2361], ["Sc", "4a", 0, 0.2176, 0.7027], ["O", "4a", 0, 0.0567, 0.6726], ["O", "4a", 0, 0.2853, 0.0714], ["O", "4a", 0, 0.2986, 0.3311], ["O", "4a", 0, 0.3712, 0.7008], ["O", "4a", 0, 0.4991, 0.9124]], "relaxed_in": "r²SCAN+U (U = 2.5 eV on Fe)", "starting_structure": "a calculated one from the Alexandria database"}, "ground_state": {"method": "r²SCAN+U", "program": "dft", "energy_above_hull_meV_per_atom": 49, "magnetic_order": "antiferromagnetic"}, "notes_on_the_results": {"notes": ["For the interpolation, each force constant, apart from the dipoles' part, which is summed by Ewald's method, is shared among its pair's periodic images, with weights that fall as the seventh power of their distance, and the shares are then adjusted to meet Born and Huang's conditions of rotational invariance and zero stress. That leaves the modes at the superlattice's own wavevectors as they were calculated.", "The zone's boundary is listed only where a wave doubles the cell. The softest mode there has 55% of its kinetic energy on Sr, 19% on O, 13% on Fe and 13% on Sc, and moves the atoms mostly along a.", "The forces are those of its calculated antiferromagnetic order at 0 K.", "The dispersion's lines are in the reciprocal axes of the conventional cell, and run from Γ up to the wave that doubles the primitive cell. A point with * is interpolated, which is least sure for the lowest branches, and can make a real mode imaginary, or an imaginary one real. At ζ = 0 the longitudinal modes have their shift for that direction. On a superlattice under 10 Å across, a low mode with * can be off by half or more, as one was in our test of HfVGe. The moments make some equivalent directions unlike. Each line is only one of those, and its indices don't say which.", "The remaining notes are on the crystal's structure and ground state.", "The crystal's relaxation moved far from the starting structure."]}, "run_times": {"this_property": ["r²SCAN+U single point, 244 runs (spin-polarised): from 17 s (36 atoms, 32 k-points) to 2.0 min (72 atoms, 16 k-points) on 16 vCPUs, summing to 2.8 h.", "PBEsol+U single point (36 atoms, 24 k-points, spin-polarised): 42 s on 4 vCPUs (AMD EPYC).", "PBEsol+U single point (36 atoms, 90 k-points, spin-polarised): 35 s on 16 vCPUs (AMD EPYC).", "PBEsol+U relaxation (36 atoms, 24 k-points, spin-polarised, 6 steps): 28 s on 16 vCPUs (AMD EPYC).", "PBEsol+U single point with band energies, 2 runs (36 atoms, 90 k-points, spin-polarised): 25 s (bands at 5 k-points) and 76 s (bands at 78 k-points) on 16 vCPUs (AMD EPYC).", "PBEsol+U DFPT permittivity and Born charges with their ground state (36 atoms, 32 k-points, further k-points of its own for the field's response, spin-polarised): 86 s on 16 vCPUs (AMD EPYC).", "phonopy, phonon spectrum and thermal properties from given force constants (18 atoms): 6 s on 4 vCPUs (AMD EPYC).", "phonopy, phonon spectrum and thermal properties from given force constants (18 atoms): 48 s on 1 vCPU (Intel Xeon).", "phonopy, phonon density of states from given force constants (18 atoms): 16 s on 1 vCPU (Intel Xeon).", "phonopy, phonon dispersion from given force constants (18 atoms): 1 s on 1 vCPU (Intel Xeon).", "Together these used 45 vCPU-hours."]}}